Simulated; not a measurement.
{"formula": "KCuZrTeS2", "space_group": "Cmcm", "property": "electric field gradients and quadrupole couplings", "method": {"name": "r²SCAN+rVV10", "program": "dft", "known_error": "In our tests on 74 crystals, 83 quadrupole couplings of various elements lay typically 10% from the measured ones, and within 25% four times in five, though small ones can be far off."}, "notes": ["The gradients are for atoms at rest. Vzz is the tensor's principal value of largest size. A coupling is the size of eQVzz/h, for the isotope's tabulated quadrupole moment Q (Stone, IAEA, INDC(NDS)-0833, 2021).", "Spin–orbit coupling is left out, which can move the gradients at and beside Te. In our tests it moved some heavy elements' by next to nothing, and Bi's in Bi₂Se₃ by over half.", "The remaining notes are on the crystal's structure and ground state.", "r²SCAN+rVV10 puts Cu's and Ag's filled d levels too high, so such a compound's gap is typically 0.6 to 1.1 eV too narrow, and can close."], "caution": "Some of these results are doubtful; see the notes after them.", "structure": {"cell": {"a": 3.822, "b": 15.226, "c": 10.348}, "sites": [["K", "4c", 0, 0.2182, 0.25], ["Cu", "4c", 0, 0.5218, 0.25], ["Zr", "4a", 0, 0, 0], ["Te", "4c", 0, 0.9078, 0.25], ["S", "8f", 0, 0.3946, 0.5684]], "relaxed_in": "r²SCAN+rVV10", "starting_structure": "a calculated one from the Open Quantum Materials Database"}, "values": {"sites": {"K": {"Vzz_1e21_V_per_m2": -0.83, "asymmetry": 0.26, "isotope": "39K", "quadrupole_coupling_size_MHz": 1.21, "highest_NQR_line_MHz": 0.612}, "Cu": {"Vzz_1e21_V_per_m2": 1.7, "asymmetry": 0.0, "Vzz_axis": "along a", "isotope": "63Cu", "quadrupole_coupling_size_MHz": 9.02, "highest_NQR_line_MHz": 4.51}, "Zr": {"Vzz_1e21_V_per_m2": 5.52, "asymmetry": 0.39, "isotope": "91Zr", "quadrupole_coupling_size_MHz": 23.5, "highest_NQR_line_MHz": 6.85}, "Te": {"Vzz_1e21_V_per_m2": 3.24, "asymmetry": 0.44}, "S": {"Vzz_1e21_V_per_m2": 3.84, "asymmetry": 0.58, "isotope": "33S", "quadrupole_coupling_size_MHz": 6.44, "highest_NQR_line_MHz": 3.39}}}, "ground_state": {"method": "r²SCAN+rVV10", "program": "dft", "energy_above_hull_meV_per_atom": 37, "magnetic_order": "none"}, "notes_on_the_results": {"notes": ["By Löwdin's projections, Cu's d orbitals hold 9.74 electrons, and dxy + dx²−y² − (dxz + dyz)/2 − dz² is −0.04, with z along the axis of Vzz. These counts move charge from anions to cations, so they compare only between sites with like neighbours, and to about 0.03 electron. A positive imbalance makes Vzz more positive, but uneven p orbitals, which aren't counted, often outweigh it.", "At K, Zr, Te and S, a coarser mesh of k-points may change the gradient by up to a quarter, or by 0.04 × 10²¹ V/m² where it is small."]}, "run_times": {"this_property": ["r²SCAN+rVV10 single point with electric field gradients, 2 runs (12 atoms): 25 s (320 k-points) and 26 s (648 k-points) on 16 vCPUs (Intel Xeon).", "r²SCAN+rVV10 single point (12 atoms, 320 k-points): 27 s on 16 vCPUs (Intel Xeon).", "Together these used 21 vCPU-minutes."]}}